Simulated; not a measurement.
{"formula": "HfS3", "space_group": "Cmcm", "property": "Seebeck coefficient against doping and temperature", "of": {"carriers": "electrons"}, "method": {"name": "Boltzmann equation at a constant relaxation time, on HSE06's bands with spin–orbit coupling, as our own script fitted them to its levels and r²SCAN's", "program": "The DFT code and BoltzTraP2 26.3.1", "known_error": "In our only tests with gaps over 1 eV in r²SCAN, on three oxides and TiCoSb, whose gaps reach 2.2 eV, it fell short of all 14 measured coefficients, typically by a third. Our checks add no k-points between the lines that a note describes, so a value can occasionally be off by several times what they show, above all where many bands cross near an edge, as in a supercell."}, "notes": ["Each mass is that of one parabolic band with as many electrons and the same conductivity or Seebeck coefficient.", "While one sign of carrier conducts, the coefficient depends on how the relaxation time changes with energy, and not on its length. The second set of values has scattering in proportion to the density of states, which in doped crystals missed measurements by more, nearly always falling short, and sometimes had the wrong sign.", "Doping only moves the Fermi level in the static crystal's bands, which is crude at 10²¹ per cm³. Phonon drag and polarons are left out, and whether the crystal can be so doped or so heated isn't calculated.", "The remaining notes are on the crystal's structure and ground state.", "The gap in r²SCAN+rVV10 is typically 20 to 30% too narrow, by our tests."], "caution": "Some of these results are doubtful; see the notes after them.", "values": {"net_doping_per_cm3": [1e+18, 1e+19, 1e+20, 1e+21], "seebeck_coefficient_microvolt_per_K": {"300 K": [-504, -308, -127, -32], "600 K": [-580, -382, -188, -61], "900 K": [-626, -428, -233, -93]}, "seebeck_coefficient_with_scattering_by_density_of_states_microvolt_per_K": {"300 K": [-463, -270, -110, 21], "600 K": [-555, -358, -170, 3], "900 K": [-595, -397, -202, -19]}, "seebeck_coefficient_by_axis_microvolt_per_K": {"a": {"300 K": [-503, -307, -126, -62], "600 K": [-581, -383, -190, -107], "900 K": [-642, -444, -253, -151]}, "b": {"300 K": [-451, -253, -62, null], "600 K": [-511, -313, null, null], "900 K": [null, null, null, null]}, "c": {"300 K": [-507, -311, -129, -22], "600 K": [-582, -384, -189, -45], "900 K": [-622, -424, -228, -69]}}, "conductivity_over_relaxation_time_1e18_per_ohm_m_s": {"300 K": [0.045, 0.45, 4.5, 38], "600 K": [0.044, 0.44, 4.3, 38], "900 K": [0.042, 0.42, 4.2, 37]}, "conductivity_over_relaxation_time_by_axis_1e18_per_ohm_m_s": {"a": {"300 K": [0.028, 0.28, 2.7, 27], "600 K": [0.027, 0.26, 2.6, 29], "900 K": [0.026, 0.26, 2.6, 32]}, "b": {"300 K": [0.0041, 0.039, 0.25, null], "600 K": [0.0024, 0.023, null, null], "900 K": [null, null, null, null]}, "c": {"300 K": [0.1, 1.0, 10, 87], "600 K": [0.1, 1.0, 10, 83], "900 K": [0.099, 0.99, 9.8, 78]}}, "undoped_seebeck_coefficient_microvolt_per_K": {"900 K": -449}, "undoped_seebeck_coefficient_with_scattering_by_density_of_states_microvolt_per_K": {"900 K": -744}, "undoped_seebeck_coefficient_by_axis_microvolt_per_K": {"a": {"900 K": -436}, "b": {"900 K": 503}, "c": {"900 K": -491}}, "undoped_conductivity_over_relaxation_time_1e18_per_ohm_m_s": {"900 K": 0.00011}, "undoped_conductivity_over_relaxation_time_by_axis_1e18_per_ohm_m_s": {"a": {"900 K": 7.3e-05}, "b": {"900 K": 1e-05}, "c": {"900 K": 0.00026}}, "undoped_carriers_of_each_sign_per_cm3": {"900 K": 1900000000000000.0}, "fermi_level_above_the_conduction_band_bottom_eV": {"300 K": [-0.09, -0.02, 0.06, 0.38], "600 K": [-0.23, -0.1, 0.03, 0.37], "900 K": [-0.38, -0.2, -0.01, 0.34]}, "conductivity_mass_in_electron_masses": {"300 K": [0.62, 0.62, 0.63, 0.74], "600 K": [0.64, 0.64, 0.65, 0.75], "900 K": [0.66, 0.66, 0.67, 0.76]}, "seebeck_mass_in_electron_masses": {"300 K": [1.1, 1.1, 1.0, 1.1], "600 K": [0.98, 0.98, 0.93, 1.0], "900 K": [0.93, 0.93, 0.91, 1.1]}, "highest_power_factor_over_relaxation_time_1e10_W_per_m_K2_s": {"300 K": 7.3, "600 K": 16, "900 K": 32}, "doping_at_that_power_factor_per_cm3": {"300 K": 7e+19, "600 K": 1e+20, "900 K": 1e+21}, "seebeck_coefficient_at_that_power_factor_microvolt_per_K": {"300 K": -149, "600 K": -164, "900 K": -93}, "with_a_coefficient_of_at_least_100_microvolt_per_K": {"highest_power_factor_over_relaxation_time_1e10_W_per_m_K2_s": {"900 K": 29}, "doping_at_that_power_factor_per_cm3": {"900 K": 7e+20}, "seebeck_coefficient_at_that_power_factor_microvolt_per_K": {"900 K": -101}}, "gap_of_these_bands_eV": 1.79}, "structure": {"cell": {"a": 5.1, "b": 18.193, "c": 3.596}, "sites": [["Hf", "4c", 0, 0.1742, 0.25], ["S", "4c", 0, 0.7239, 0.25], ["S", "8g", 0.2042, 0.9111, 0.25]], "relaxed_in": "r²SCAN+rVV10", "starting_structure": "a calculated one from the Alexandria database"}, "ground_state": {"method": "r²SCAN+rVV10", "program": "dft", "energy_above_hull_meV_per_atom": 8, "magnetic_order": "none"}, "notes_on_the_results": {"notes": ["The bands are r²SCAN's, corrected by a fit to HSE06's own levels at 59 k-points. Near the edges the fit misses a point that is left out of it by about 6 meV, on average.", "The bands have a gap of 1.79 eV, against a gap of 1.25 eV in r²SCAN with spin–orbit coupling.", "Within 0.3 eV of their bottom, the conduction bands have minima at the zone-boundary point k = (0, 1, 0) (one valley). Here k is in the reciprocal axes of the conventional cell. Valleys with a barrier of under 15 meV between them count as one. Where two bands cross, the interpolation can make the crossing look like a valley.", "The sums count the calculated bands' states within 1.2 eV of the band edges, with BoltzTraP2's limit on the Fermi function's argument (fd._FD_XMAX) set to 60. For the second set, our script finds the mean squared velocity at each energy in bins of 0.005 meV, on up to eight randomly shifted k-meshes.", "BoltzTraP2 interpolated the bands from 732 k-points that symmetry leaves distinct, and misses further points near the edges by about 1 meV. The crystal's lattice planes lie up to 9.1 Å apart, so each k-point near a band edge was put on a line of 16 across the zone, at right angles to those planes. As a check, the sums were repeated with lines of half as many, and with a Fourier series that is smoother from one line to the next, each time with other random shifts. That changes the given tables of Seebeck coefficients and conductivities by 1% or less, with a coefficient's size taken as at least 86 μV/K and at most 500. The values along an axis are null wherever it conducts under 2% as well as the best, since the fit's errors of a few meV can exceed the bands' own dispersion along it.", "The undoped values hang on the gap, and the coefficient above all on the assumption that electrons and holes have the same relaxation time. At 900 K they hold only for a perfect crystal, since a real one's defects can outnumber so few carriers. At 300 and 600 K so few carriers cross the gap that they aren't given.", "The values without an axis are for grains of all orientations side by side. It can conduct under 5% as well along b as it does at best, so the coefficient there is of little use.", "The highest power factor is sought among the dopings of 10¹⁷ to 10²¹ per cm³ that give the coefficient the carriers' own sign, and leave the Fermi level within 0.5 eV of the gap. At 900 K it is still rising at one of those limits. At 900 K its coefficient is under 100 μV/K in size, so the carriers' own conduction of heat would leave a poor thermoelectric.", "The remaining notes are on the crystal's structure and ground state.", "The crystal lies 8 meV per atom above another structure of this formula, one from the Materials Project in space group P2_1/m."]}, "run_times": {"this_property": ["r²SCAN single point, 2 runs (8 atoms): 8 s (60 k-points) and 10 s (224 k-points) on 4 vCPUs (AMD EPYC).", "r²SCAN single point with band energies, 2 runs (8 atoms, 60 k-points): 6 s (bands at 4 k-points) and 10 s (bands at 68 k-points) on 4 vCPUs (AMD EPYC).", "r²SCAN+SOC single point with band energies, 3 runs (8 atoms, 60 k-points): from 13 s (bands at 56 k-points) to 20 s (bands at 115 k-points) on 16 vCPUs (AMD EPYC), summing to 52 s.", "r²SCAN+SOC single point with band energies, 2 runs (8 atoms, 60 k-points): 15 s (bands at 11 k-points) and 16 s (bands at 4 k-points) on 4 vCPUs (AMD EPYC).", "Gaussian-process model of a hybrid's correction to the bands, 4 runs: 2 s each on 4 vCPUs (AMD EPYC), summing to 8 s.", "HSE06+SOC single point with band energies, 3 runs (8 atoms, 32 k-points, light settings): from 51 s to 65 s (both of those: bands at 15 k-points) on 16 vCPUs (AMD EPYC), summing to 3.0 min.", "r²SCAN+SOC single point with band energies, 3 runs (8 atoms, 60 k-points, bands at 160 k-points): 22 to 23 s each on 16 vCPUs (Intel Xeon), summing to 68 s.", "BoltzTraP2, band interpolation and Boltzmann transport, 3 runs (8 atoms, 10 bands): from 13 s (406 irreducible k-points) to 19 s (732 irreducible k-points) on 4 vCPUs (AMD EPYC), summing to 46 s.", "BoltzTraP2, band interpolation and search for valleys (8 atoms, 10 bands, 258 irreducible k-points): 2 s on 4 vCPUs (AMD EPYC).", "Together these used 88 vCPU-minutes."]}}